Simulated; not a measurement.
{"formula": "K2Tl3InCl6", "space_group": "C2/m", "property": "effective masses", "method": {"name": "r²SCAN+rVV10 without spin–orbit coupling or phonons, as the bare bands' conductivity masses, averaged over each edge's carriers at 300 K", "program": "The DFT code and BoltzTraP2 26.3.1", "known_error": "In our tests against HSE06 with spin–orbit coupling, r²SCAN's mean masses were 8% off for the electrons of 12 semiconductors and 13% off for the holes of nine, which were mostly too light."}, "notes": ["A carrier's mass is the harmonic mean over directions.", "The distance to the next band is the least at one k-point, among the states within 0.1 eV of the edge.", "Spin–orbit coupling on its heavy atoms can change the masses markedly.", "Coordinates of k are in the reciprocal axes of the conventional cell.", "The remaining notes are on the crystal's structure and ground state.", "Without spin–orbit coupling, the gap in r²SCAN+rVV10 of a halide of Tl or Pb is typically about 10% too narrow.", "With spin–orbit coupling a gap in r²SCAN+rVV10 is usually too narrow, so it needn't be nearer the real one than the gap without."], "structure": {"cell": {"a": 19.467, "b": 4.437, "c": 8.98, "beta": 103.28}, "sites": [["K", "4i", 0.3324, 0, 0.1647], ["Tl", "2a", 0, 0, 0], ["Tl", "4i", 0.3346, 0, 0.6662], ["In", "2c", 0, 0, 0.5], ["Cl", "4i", 0.1681, 0, 0.5936], ["Cl", "4i", 0.1688, 0, 0.0795], ["Cl", "4i", 0.495, 0, 0.2494]], "relaxed_in": "r²SCAN+rVV10", "starting_structure": "a calculated one from the Alexandria database"}, "values": {"electron_mass_mₑ": 0.46, "electron_masses_by_direction_mₑ": {"along b": 0.31, "along c": 0.37, "normal to the bc plane": 1.4}, "electron_density_of_states_mass_mₑ": 0.93, "effective_density_of_conduction_states_at_300_K_per_cm3": 2.2e+19, "conduction_bottom_at": "zone-boundary point k = (0.5, 0.5, 0)", "distance_to_the_next_conduction_band_eV": 0.36, "hole_mass_mₑ": 0.66, "hole_masses_by_direction_mₑ": {"along b": 0.44, "along c": 0.45, "normal to the bc plane": 38}, "hole_density_of_states_mass_mₑ": 1.9, "effective_density_of_valence_states_at_300_K_per_cm3": 6.5e+19, "valence_top_at": "near k = (0, 0.5, 0)", "distance_to_the_next_valence_band_eV": 1.17}, "ground_state": {"method": "r²SCAN+rVV10", "program": "dft", "energy_above_hull_meV_per_atom": 46, "magnetic_order": "none"}, "notes_on_the_results": {"notes": ["The valence band comes within 0.02 eV of its top at the zone-boundary point k = (0.5, 0.5, 0) too."]}, "run_times": {"this_property": ["r²SCAN+rVV10 single point with band energies, 6 runs (12 atoms, 24 k-points): from 9 s (bands at 176 k-points) to 28 s (bands at 258 k-points) on 16 vCPUs, summing to 1.7 min.", "r²SCAN+rVV10 single point with band energies (12 atoms, 24 k-points, bands at 1 k-point): 6 s on 4 vCPUs (AMD EPYC).", "BoltzTraP2, band interpolation and Boltzmann transport (12 atoms, 3 bands, 708 irreducible k-points): 25 s on 4 vCPUs (AMD EPYC).", "Together these used 30 vCPU-minutes."]}}